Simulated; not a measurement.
{"formula": "Rb3K3CdBr8", "space_group": "R-3m", "property": "refractive index and optical absorption", "method": {"name": "r²SCAN+rVV10 by independent particles, moved to HSE06's gap, without excitons, local fields, phonons or spin–orbit coupling", "program": "dft", "known_error": "In our tests on 54 crystals with direct gaps over 1.2 eV, it missed the refractive index measured below the gap by 3% on average, while Abbe numbers were about a quarter too high, and absorption near the edge was often only half the measured."}, "notes": ["The onsets rest on HSE06's gap, which is too narrow in such halides, and leave out excitons, which lower a real edge and so take back part of that error. In our tests on five, that gap lay from 1.5 eV under the measured edge of absorption to 0.3 above it.", "The remaining notes are on the crystal's structure and ground state.", "The gap of a halide in r²SCAN+rVV10 is typically 25 to 35% too narrow, by our tests."], "caution": "Some of these results are doubtful; see the notes after them.", "structure": {"cell": {"a": 9.248, "c": 23.42}, "sites": [["Rb", "9d", 0.5, 0, 0.5], ["K", "9e", 0.5, 0, 0], ["Cd", "3a", 0, 0, 0], ["Br", "6c", 0, 0, 0.2545], ["Br", "18h", 0.1448, 0.8552, 0.0687]], "relaxed_in": "r²SCAN+rVV10", "starting_structure": "a calculated one from the Alexandria database"}, "values": {"refractive_index_at_long_wavelengths": 1.63, "electronic_permittivity": 2.66, "refractive_index_at_589_nm": 1.66, "birefringence_at_long_wavelengths": 0.003, "birefringence_at_589_nm": 0.003, "abbe_number": 33, "onset_of_direct_absorption_at_1_per_μm_eV": 4.78, "onset_above_band_gap_eV": 0.15, "onset_of_direct_absorption_at_10_per_μm_eV": 5.36, "direct_absorption_at_589_nm_per_μm": 0, "efficiency_of_an_ideal_solar_cell_0.5_μm_thick_by_direct_absorption_percent": 0.0}, "ground_state": {"method": "r²SCAN+rVV10", "program": "dft", "energy_above_hull_meV_per_atom": 32, "magnetic_order": "none"}, "notes_on_the_results": {"notes": ["Every transition is moved up by 0.67 eV, which makes the least direct gap 4.66 eV, as in HSE06. The band gap in HSE06 is 4.63 eV, and without phonons nothing is absorbed between the two.", "The transition across r²SCAN+rVV10's least direct gap, at Γ, is forbidden or nearly so: its Kane energy 2|p|²/m is under 0.01 eV. The first transition at that point whose mean Kane energy is 1 eV or more lies 0.11 eV higher.", "The polarisations' onsets lie close together: their spread, from where one reaches 1 per μm to where all do, is 0.02 eV.", "Up to 12 eV, the mean ε₂, smoothed by 0.1 eV, has peaks of 1.1 at 5.6 eV, 2.4 at 6.8 eV, 3.8 at 8.6 eV and 3.9 at 10.3 eV.", "Spin–orbit coupling, which is left out, narrows the band gap by 0.08 eV, and may move the onsets by as much."]}, "run_times": {"this_property": ["HSE06 single point (15 atoms, 2×2×2 k-mesh): 4 s on 16 vCPUs (AMD EPYC).", "r²SCAN+rVV10 single point with independent-particle optics (15 atoms, 3×3×3 k-mesh, 162 bands, k·p interpolation between the k-points): 85 s on 4 vCPUs (Intel Xeon).", "r²SCAN+rVV10 single point with independent-particle optics (15 atoms, 3×3×3 k-mesh, 1 k-point for the optics, 45 empty bands): 54 s on 4 vCPUs (Intel Xeon).", "Together these used 10 vCPU-minutes."]}}